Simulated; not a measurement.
{"formula": "K3Ru2O6", "space_group": "R3", "property": "band gap", "method": {"name": "HSE06, without phonons or spin–orbit coupling", "program": "dft", "known_error": "In our one test on a magnet of a 4d or 5d metal HSE06's gap was about 2 eV wider than the measured one, and in 44 magnetic insulators of 3d metals it missed by 0.7 eV on average."}, "notes": ["Whether the gap is direct is judged in the zone of the magnetic cell, which is twice as large as the crystal's primitive cell and folds its bands.", "The remaining notes are on the crystal's structure and ground state.", "r²SCAN can choose the wrong magnetic order, or give one to a crystal that really has none."], "caution": "The crystal's structure or ground state is in some doubt; see the notes after the results.", "values": {"band_gap_eV": 1.72, "gap_type": "indirect, but nearly direct", "least_direct_gap_eV": 1.73}, "structure": {"cell": {"a": 10.832, "c": 10.332}, "sites": [["K", "9b", 0.0246, 0.3963, 0.0034], ["K", "9b", 0.0652, 0.7048, 0.6667], ["Ru", "3a", 0, 0, 0.1696], ["Ru", "3a", 0, 0, 0.4084], ["Ru", "3a", 0, 0, 0.669], ["Ru", "3a", 0, 0, 0.9067], ["O", "9b", 0.0211, 0.1437, 0.0385], ["O", "9b", 0.0303, 0.1459, 0.5388], ["O", "9b", 0.1539, 0.1304, 0.2834], ["O", "9b", 0.158, 0.1215, 0.7925]], "relaxed_in": "r²SCAN", "starting_structure": "a guess, made by putting other elements into another crystal's structure, and relaxing or resizing it with learned potentials"}, "ground_state": {"method": "r²SCAN", "program": "dft", "energy_above_hull_meV_per_atom": 0, "band_gap_eV": 0.65, "magnetic_order": "antiferromagnetic"}, "notes_on_the_results": {"notes": ["The remaining notes are on the crystal's structure and ground state.", "The ground state leaves out spin–orbit coupling, which is strong on Ru, and can change or remove the moments, and with them the order and any gap."]}, "run_times": {"this_property": ["HSE06 single point with band energies (44 atoms, 12 k-points, bands at 6 k-points, spin-polarised): 6.5 min on 32 vCPUs (Intel Xeon)."]}}